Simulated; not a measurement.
{"formula": "ScPd4Zn5", "space_group": "P4/mmm", "property": "plasma frequency and Fermi velocity", "method": {"name": "r²SCAN", "program": "The DFT code and BoltzTraP2 26.3.1", "known_error": "In our tests on 28 metals, its plasma frequencies missed the measured ones by 13% in the median and were mostly too high, most of all in the magnets Fe and FeSn, at 1.7 and 2.6 times the measured."}, "notes": ["BoltzTraP2 interpolated the bands from 1265 irreducible k-points. The sums over the Fermi surface are at 300 K, without spin–orbit coupling. The plasma frequency is Drude's, unscreened. All electrons are taken to have one mean free path λ, which isn't calculated. Correlations that make electrons heavier are left out.", "These are the figures of the magnetic order that is given, and can change much with that order."], "caution": "The crystal's structure or ground state is in some doubt; see the notes after the results.", "structure": {"cell": {"a": 3.12, "c": 15.161}, "sites": [["Sc", "1a", 0, 0, 0], ["Pd", "2g", 0, 0, 0.2129], ["Pd", "2g", 0, 0, 0.4045], ["Zn", "1d", 0.5, 0.5, 0.5], ["Zn", "2h", 0.5, 0.5, 0.1215], ["Zn", "2h", 0.5, 0.5, 0.3085]], "relaxed_in": "r²SCAN", "starting_structure": "a calculated one from the Alexandria database"}, "values": {"plasma_frequency_eV": 4.73, "rms_fermi_velocity_1e5_m_per_s": 5.35, "resistivity_times_mean_free_path_1e-16_ohm_m2": 13.1, "lowest_plasma_frequency_eV": 3.37, "highest_plasma_frequency_eV": 5.28, "resistivity_times_mean_free_path_along_best_axis_1e-16_ohm_m2": 10.3, "resistivity_times_mean_free_path_along_worst_axis_1e-16_ohm_m2": 28.6}, "ground_state": {"method": "r²SCAN", "program": "dft", "energy_above_hull_meV_per_atom": 59, "magnetic_order": "antiferromagnetic", "kind_of_order_is_decided_in_this_method": false}, "notes_on_the_results": {"notes": ["The plasma frequency is 5.28 eV in the ab plane and 3.37 along c, with a root mean square of 4.73. On their own k-mesh, these sums have 0.44 states per eV and atom at the Fermi level.", "The resistivity times λ is 10.3 × 10⁻¹⁶ Ω m² in the ab plane and 28.6 along c, with a harmonic mean of 13.1.", "The remaining notes are on the crystal's structure and ground state.", "The magnetic order is undecided, since the lowest states are too close to rank with confidence. Only some starts reach its moments, and DFT often gives such a metal moments that the real one lacks, so this one's may not be real."]}, "run_times": {"this_property": ["r²SCAN single point with band energies, 13 runs (20 atoms, 288 k-points, spin-polarised): from 35 s (bands at 42 k-points) to 1.9 min (bands at 320 k-points) on 16 vCPUs, summing to 17 min.", "BoltzTraP2, band interpolation and Boltzmann transport, 5 runs (20 atoms, 34 bands): from 13 s (42 irreducible k-points) to 34 s (1,265 irreducible k-points) on 4 vCPUs (AMD EPYC), summing to 1.7 min.", "Together these used 4.8 vCPU-hours."]}}